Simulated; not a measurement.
{"material": "Fm-3m YSe(100) on P6₃/mmc Ti₂AlN(0001)", "family": "joints between two conductors", "design": {"substrate": "Ti2AlN", "film": "YSe", "fit": 1}, "method": "One abrupt interface between two stoichiometric slabs in vacuum, at 0 K, with the film strained to the substrate. Indices are on the axes of each space group's standard setting. Each crystal was relaxed beforehand in r²SCAN+rVV10 in VASP. The learned potential PET-MAD ranked its faces and endings, and with D3 chose the arrangement, and but for magnetic metals and some other magnets set the film's thinning and inner displacements and each slab's far face, which DFT holds as they are. r²SCAN+rVV10 in our DFT code (PAW, 480 eV, dipole correction) relaxed up to 6 Å on each side of the interface, and the same atoms of each slab alone, for up to three pairs of endings. The values are those of the pair with the highest work of separation less the cost of its two cuts, which is the potential's less what the bare slabs gain in DFT.", "check_against_measurements": {"summary": "The works were compared with published values for 30 pairs. The 6 pairs of solid elements, whose values rest on estimated surface energies, were 0.27 J/m² off (root mean square), but the 24 of a metal on a carbide, nitride or boride, mostly measured as liquid drops and then raised by 28% (the median by which the solid metals' calculated surface energies exceed their liquids' measured surface tensions), were 1.3 J/m² too high on average, and their differences hardly beat predicting none (1.15 against 1.26 J/m²). The work functions of 41 faces, nearly all of elements, were 0.31 eV off, and 0.11 eV too low on average. Works between other compounds, and the distance, are unchecked. About a fifth of the library was added after this comparison: most of its magnets, ordered alloys and semimetals, every crystal of over 24 atoms, and those with Pr, Nd or a noble gas.", "properties": {"work of separation": {"bar": "missed, with an error in a change of 1.18 J/m², against a bar of 0.45 and 1.44 for predicting no change", "least_change_taken_as_resolved": "1.45 J/m²"}, "contact potential": {"bar": "missed, with an error in a change of 0.41 eV, against a bar of 0.30 and 0.82 for predicting no change", "least_change_taken_as_resolved": "0.45 eV"}}}, "warnings": ["Nothing tests how far the two crystals would react in time, or whether this interface could be grown. Other faces, endings or oxygen contents can give very different values."], "substrate": {"formula": "Ti2AlN", "space_group": "P6_3/mmc", "lattice_lengths_A": [2.975, 2.975, 13.605], "face": "(0001)", "cells_in_the_ending": 1, "outer_planes_before_relaxing": "Ti, N at 1.2 Å, Ti at 2.3 Å", "on_the_relaxed_bare_face": "each element's outermost atom lies at a depth of 0.0 Å for Ti, 1.1 Å for N and 4.5 Å for Al", "bare_work_function_eV": 4.87}, "film": {"formula": "YSe", "space_group": "Fm-3m", "lattice_lengths_A": [5.742, 5.742, 5.742], "face": "(100)", "cells_in_the_ending": 1, "outer_planes_before_relaxing": "YSe, YSe at 2.9 Å", "on_the_relaxed_bare_face": "each element's outermost atom lies at a depth of 0.0 Å for Se and 0.5 Å for Y", "note": "The lattice lengths are the unstrained crystal's, and the bare levels the strained film's.", "bare_work_function_eV": 2.79}, "fit": "7 cells of YSe(100) on 15 of Ti₂AlN(0001), with [01-3] along [1-210], in 115.0 Å² and 190 atoms; the film is strained by +1.8% and −2.1% in the plane and +0.2% along its normal", "values": {"work_of_separation_J_per_m2": 2.19, "shortest_distance_across_A": 2.62, "contact_potential_eV": -2.08}, "standard_errors": {}, "definitions": {"work_of_separation_J_per_m2": "The energy to part the interface into two relaxed slabs, with the film still strained.", "shortest_distance_across_A": "The shortest distance between an atom of the substrate and one of the film.", "contact_potential_eV": "The film's work function less the substrate's, on the bare faces that join."}, "search": ["the learned potential PET-MAD, with D3's dispersion, relaxed 32 placings of 2 pairs of endings, and has a work of separation of 2.53 J/m² for this one", "Ti₂AlN ends, before relaxing and in one cell of its face, in Ti, N at 1.2 Å, Ti at 2.3 Å", "YSe ends, before relaxing and in one cell of its face, in YSe, YSe at 2.9 Å"], "other_endings": ["in the same DFT with Ti₂AlN ending in Al, Ti at 2.2 Å, which ranks 0.93 J/m² behind: contact potential −1.25 eV and work of separation 1.28 J/m², with a bare work function of 4.04 eV for Ti₂AlN and Y–Al nearest across (its joined cell's furthest atom, of Y, moved 0.69 Å)"], "bonding": "shortest distance across 2.62 Å (Se–Ti, the film's atom first); contacts within 1.17 times their covalent radii and 0.7 Å of both atoms' shortest: Se–Ti 12.2 per nm² at 2.62–2.96 Å, Y–Ti 13.0 per nm² at 2.91–3.56 Å", "structure": {"cell_A": [[-4.463, -7.73, 0.0], [10.413, -7.73, 0.0], [0.0, 0.0, 40.32]], "symbols": "Al Ti N Ti Al Ti N Ti Al Ti N Ti Al Ti N Ti Al Ti N Ti Al Ti N Ti Al Ti N Ti Al Ti N Ti Al Ti N Ti Al Ti N Ti Al Ti N Ti Al Ti N Ti Al Ti N Ti Al Ti N Ti Al Ti N Ti Al Ti N Ti Al Ti N Ti Al Ti N Ti Al Ti N Ti Al Ti N Ti Al Ti N Ti Al Ti N Ti Al Ti N Ti Al Ti N Ti Al Ti N Ti Al Ti N Ti Al Ti N Ti Al Ti N Ti Al Ti N Ti Al Ti N Ti Y Se Y Se Y Se Y Se Y Se Y Se Y Se Y Se Y Se Y Se Y Se Y Se Y Se Y Se Y Se Y Se Y Se Y Se Y Se Y Se Y Se Y Se Y Se Y Se Y Se Y Se Y Se Y Se Y Se Y Se Y Se Y Se Y Se Y Se Y Se", "substrate_atoms": 120, "positions_from_the_learned_potential_A": [[0.0, -8.59, 7.36], [1.49, -9.45, 9.59], [-0.0, -10.31, 10.76], [-0.0, -8.59, 11.93], [1.49, -9.45, 14.13], [-0.04, -8.57, 16.33], [-0.01, -10.32, 17.47], [1.49, -9.46, 18.46], [-1.49, -6.01, 7.36], [-0.0, -6.87, 9.59], [-1.49, -7.73, 10.76], [-1.49, -6.01, 11.93], [0.0, -6.87, 14.13], [-1.5, -6.03, 16.4], [-1.5, -7.73, 17.58], [0.02, -6.88, 18.69], [7.44, -11.17, 7.36], [-1.49, -4.3, 9.59], [7.44, -12.88, 10.76], [7.44, -11.16, 11.93], [-1.49, -4.29, 14.13], [7.45, -11.18, 16.36], [7.43, -12.89, 17.58], [-1.5, -4.28, 18.68], [4.46, -11.17, 7.36], [5.95, -12.02, 9.59], [4.46, -12.88, 10.76], [4.46, -11.16, 11.93], [5.95, -12.02, 14.13], [4.5, -11.15, 16.31], [4.48, -12.89, 17.44], [5.9, -11.98, 18.69], [2.98, -8.59, 7.36], [4.46, -9.45, 9.59], [2.97, -10.31, 10.76], [2.97, -8.59, 11.93], [4.46, -9.45, 14.13], [3.0, -8.58, 16.32], [3.0, -10.29, 17.42], [4.42, -9.47, 18.81], [1.49, -6.01, 7.36], [2.97, -6.87, 9.59], [1.49, -7.73, 10.76], [1.49, -6.01, 11.93], [2.98, -6.87, 14.13], [1.47, -6.01, 16.35], [1.48, -7.73, 17.45], [2.98, -6.9, 18.63], [0.0, -3.44, 7.36], [1.49, -4.3, 9.59], [-0.0, -5.15, 10.76], [-0.0, -3.44, 11.93], [1.49, -4.29, 14.13], [-0.01, -3.44, 16.37], [-0.01, -5.16, 17.53], [1.52, -4.32, 18.62], [8.93, -8.59, 7.36], [-0.0, -1.72, 9.59], [8.92, -10.31, 10.76], [8.92, -8.59, 11.93], [0.0, -1.72, 14.13], [8.93, -8.59, 16.36], [8.92, -10.3, 17.53], [0.0, -1.73, 18.66], [5.95, -8.59, 7.36], [7.44, -9.45, 9.59], [5.95, -10.31, 10.76], [5.95, -8.59, 11.93], [7.44, -9.45, 14.13], [5.94, -8.59, 16.36], [5.94, -10.29, 17.5], [7.4, -9.43, 18.6], [4.46, -6.01, 7.36], [5.95, -6.87, 9.59], [4.46, -7.73, 10.76], [4.46, -6.01, 11.93], [5.95, -6.87, 14.13], [4.45, -6.0, 16.36], [4.47, -7.73, 17.5], [5.95, -6.85, 18.65], [2.98, -3.44, 7.36], [4.46, -4.3, 9.59], [2.97, -5.15, 10.76], [2.97, -3.44, 11.93], [4.46, -4.29, 14.13], [2.98, -3.45, 16.36], [3.0, -5.15, 17.55], [4.53, -4.28, 18.83], [-2.97, -8.59, 7.36], [-1.49, -9.45, 9.59], [1.49, -2.58, 10.76], [-2.98, -8.59, 11.93], [-1.49, -9.45, 14.13], [-2.97, -8.59, 16.39], [1.5, -2.59, 17.5], [-1.47, -9.49, 18.69], [5.95, -13.74, 7.36], [-2.98, -6.87, 9.59], [10.41, -7.73, 10.76], [5.95, -13.74, 11.93], [-2.98, -6.87, 14.13], [5.97, -13.75, 16.38], [0.0, -0.0, 17.51], [-2.99, -6.89, 18.78], [7.44, -6.01, 7.36], [8.93, -6.87, 9.59], [7.44, -7.73, 10.76], [7.44, -6.01, 11.93], [8.93, -6.87, 14.13], [7.44, -6.04, 16.31], [7.44, -7.72, 17.51], [8.9, -6.86, 18.67], [1.49, -11.17, 7.36], [2.97, -12.02, 9.59], [5.95, -5.15, 10.76], [1.49, -11.16, 11.93], [2.98, -12.02, 14.13], [1.46, -11.18, 16.29], [5.94, -5.16, 17.46], [2.99, -12.02, 18.42], [10.16, -7.9, 32.55], [-0.78, -2.94, 32.96], [-0.78, -2.94, 29.98], [10.16, -7.91, 29.83], [10.17, -7.91, 27.04], [-0.78, -2.94, 27.04], [-0.77, -2.95, 23.98], [10.16, -7.92, 24.26], [10.15, -7.98, 21.47], [-0.79, -2.95, 20.96], [2.09, -3.49, 32.55], [1.56, -6.25, 32.96], [1.56, -6.25, 29.98], [2.09, -3.49, 29.83], [2.09, -3.49, 27.04], [1.56, -6.25, 27.04], [1.54, -6.22, 24.01], [2.09, -3.48, 24.25], [2.13, -3.36, 21.44], [1.57, -6.12, 20.79], [-1.31, -5.7, 32.55], [-1.84, -8.46, 32.96], [-1.84, -8.46, 29.98], [-1.31, -5.7, 29.83], [-1.31, -5.7, 27.04], [-1.84, -8.46, 27.04], [-1.84, -8.44, 24.03], [-1.32, -5.69, 24.26], [-1.25, -5.67, 21.47], [-1.84, -8.36, 21.08], [4.43, -6.8, 32.55], [3.89, -9.56, 32.96], [3.9, -9.57, 29.98], [4.43, -6.8, 29.83], [4.43, -6.8, 27.04], [3.9, -9.56, 27.04], [3.92, -9.58, 24.16], [4.42, -6.8, 24.23], [4.45, -6.81, 21.4], [3.94, -9.57, 21.39], [1.03, -9.01, 32.55], [4.96, -4.04, 32.96], [4.96, -4.04, 29.98], [1.03, -9.01, 29.83], [1.03, -9.01, 27.04], [4.96, -4.04, 27.04], [4.94, -4.04, 24.17], [1.04, -9.0, 24.2], [1.04, -8.96, 21.32], [4.91, -4.03, 21.41], [6.76, -10.11, 32.55], [6.23, -12.87, 32.96], [6.23, -12.88, 29.98], [6.76, -10.12, 29.83], [6.77, -10.11, 27.04], [6.23, -12.88, 27.04], [6.24, -12.9, 24.04], [6.78, -10.14, 24.25], [6.71, -10.26, 21.44], [6.26, -13.0, 21.11], [3.36, -12.32, 32.55], [7.29, -7.35, 32.96], [7.3, -7.36, 29.98], [3.36, -12.32, 29.83], [3.37, -12.32, 27.04], [7.3, -7.35, 27.04], [7.31, -7.39, 24.02], [3.35, -12.34, 24.18], [3.33, -12.34, 21.27], [7.33, -7.47, 20.92]], "relaxed_positions_A": [[0.0, -8.59, 7.36], [1.49, -9.45, 9.59], [-0.0, -10.31, 10.76], [-0.0, -8.59, 11.93], [1.49, -9.45, 14.13], [-0.04, -8.57, 16.35], [-0.02, -10.32, 17.5], [1.49, -9.45, 18.49], [-1.49, -6.01, 7.36], [-0.0, -6.87, 9.59], [-1.49, -7.73, 10.76], [-1.49, -6.01, 11.93], [0.0, -6.87, 14.13], [-1.5, -6.02, 16.42], [-1.49, -7.73, 17.6], [0.03, -6.88, 18.71], [7.44, -11.17, 7.36], [-1.49, -4.3, 9.59], [7.44, -12.88, 10.76], [7.44, -11.16, 11.93], [-1.49, -4.29, 14.13], [7.45, -11.16, 16.38], [7.43, -12.88, 17.6], [-1.5, -4.27, 18.71], [4.46, -11.17, 7.36], [5.95, -12.02, 9.59], [4.46, -12.88, 10.76], [4.46, -11.16, 11.93], [5.95, -12.02, 14.13], [4.49, -11.14, 16.34], [4.48, -12.88, 17.47], [5.92, -11.98, 18.69], [2.98, -8.59, 7.36], [4.46, -9.45, 9.59], [2.97, -10.31, 10.76], [2.97, -8.59, 11.93], [4.46, -9.45, 14.13], [3.0, -8.57, 16.34], [3.01, -10.28, 17.45], [4.44, -9.45, 18.81], [1.49, -6.01, 7.36], [2.97, -6.87, 9.59], [1.49, -7.73, 10.76], [1.49, -6.01, 11.93], [2.98, -6.87, 14.13], [1.48, -6.0, 16.35], [1.48, -7.72, 17.47], [2.97, -6.89, 18.66], [0.0, -3.44, 7.36], [1.49, -4.3, 9.59], [-0.0, -5.15, 10.76], [-0.0, -3.44, 11.93], [1.49, -4.29, 14.13], [-0.01, -3.43, 16.37], [-0.02, -5.16, 17.55], [1.49, -4.32, 18.66], [8.93, -8.59, 7.36], [-0.0, -1.72, 9.59], [8.92, -10.31, 10.76], [8.92, -8.59, 11.93], [0.0, -1.72, 14.13], [8.94, -8.58, 16.38], [8.93, -10.28, 17.56], [0.02, -1.73, 18.7], [5.95, -8.59, 7.36], [7.44, -9.45, 9.59], [5.95, -10.31, 10.76], [5.95, -8.59, 11.93], [7.44, -9.45, 14.13], [5.94, -8.58, 16.38], [5.95, -10.28, 17.54], [7.44, -9.4, 18.67], [4.46, -6.01, 7.36], [5.95, -6.87, 9.59], [4.46, -7.73, 10.76], [4.46, -6.01, 11.93], [5.95, -6.87, 14.13], [4.45, -6.0, 16.38], [4.47, -7.73, 17.54], [5.96, -6.84, 18.67], [2.98, -3.44, 7.36], [4.46, -4.3, 9.59], [2.97, -5.15, 10.76], [2.97, -3.44, 11.93], [4.46, -4.29, 14.13], [2.98, -3.45, 16.39], [2.98, -5.15, 17.57], [4.51, -4.27, 18.84], [-2.97, -8.59, 7.36], [-1.49, -9.45, 9.59], [1.49, -2.58, 10.76], [-2.98, -8.59, 11.93], [-1.49, -9.45, 14.13], [-2.97, -8.59, 16.4], [1.49, -2.59, 17.54], [-1.46, -9.48, 18.71], [5.95, -13.74, 7.36], [-2.98, -6.87, 9.59], [10.41, -7.73, 10.76], [5.95, -13.74, 11.93], [-2.98, -6.87, 14.13], [5.98, -13.74, 16.39], [0.0, 0.0, 17.56], [-2.98, -6.88, 18.83], [7.44, -6.01, 7.36], [8.93, -6.87, 9.59], [7.44, -7.73, 10.76], [7.44, -6.01, 11.93], [8.93, -6.87, 14.13], [7.44, -6.03, 16.33], [7.45, -7.7, 17.53], [8.91, -6.84, 18.71], [1.49, -11.17, 7.36], [2.97, -12.02, 9.59], [5.95, -5.15, 10.76], [1.49, -11.16, 11.93], [2.98, -12.02, 14.13], [1.46, -11.18, 16.32], [5.93, -5.16, 17.49], [2.99, -12.01, 18.47], [10.17, -7.95, 32.62], [-0.77, -2.98, 33.02], [-0.77, -2.99, 30.04], [10.17, -7.95, 29.9], [10.17, -7.95, 27.11], [-0.77, -2.98, 27.11], [-0.77, -2.99, 24.0], [10.16, -7.97, 24.32], [10.09, -8.03, 21.52], [-0.76, -3.02, 20.99], [2.1, -3.53, 32.62], [1.57, -6.29, 33.02], [1.57, -6.3, 30.04], [2.1, -3.54, 29.9], [2.1, -3.53, 27.11], [1.57, -6.3, 27.11], [1.57, -6.26, 24.04], [2.09, -3.51, 24.31], [2.18, -3.4, 21.5], [1.57, -6.14, 20.84], [-1.3, -5.74, 32.62], [-1.83, -8.5, 33.02], [-1.83, -8.51, 30.04], [-1.3, -5.74, 29.9], [-1.3, -5.74, 27.11], [-1.83, -8.5, 27.11], [-1.86, -8.47, 24.03], [-1.28, -5.73, 24.32], [-1.26, -5.75, 21.53], [-1.9, -8.4, 21.1], [4.44, -6.85, 32.62], [3.9, -9.61, 33.02], [3.9, -9.61, 30.04], [4.44, -6.85, 29.9], [4.44, -6.85, 27.11], [3.91, -9.61, 27.11], [3.91, -9.62, 24.16], [4.45, -6.85, 24.29], [4.43, -6.83, 21.45], [3.94, -9.62, 21.41], [1.04, -9.05, 32.62], [4.97, -4.09, 33.02], [4.97, -4.09, 30.04], [1.04, -9.06, 29.9], [1.04, -9.06, 27.11], [4.97, -4.09, 27.11], [4.95, -4.06, 24.16], [1.04, -9.03, 24.25], [1.04, -8.97, 21.36], [4.95, -4.05, 21.42], [6.77, -10.16, 32.62], [6.24, -12.92, 33.02], [6.24, -12.92, 30.04], [6.77, -10.16, 29.9], [6.77, -10.16, 27.11], [6.24, -12.92, 27.11], [6.27, -12.97, 24.01], [6.77, -10.19, 24.3], [6.72, -10.35, 21.48], [6.29, -13.1, 21.06], [3.37, -12.37, 32.62], [7.3, -7.4, 33.02], [7.3, -7.4, 30.04], [3.37, -12.37, 29.9], [3.37, -12.37, 27.11], [7.31, -7.4, 27.11], [7.31, -7.44, 24.02], [3.37, -12.39, 24.23], [3.35, -12.42, 21.32], [7.28, -7.54, 20.97]], "largest_force_eV_per_A": 0.045}, "run_times": ["structure search with the learned potential PET-MAD and D3 (190 atoms): 139 s on 16 vCPUs (AMD EPYC).", "r²SCAN+rVV10 relaxation of a slab in our DFT code, 5 runs (70 to 190 atoms): 45 to 1,222 s each on 16 vCPUs (AMD EPYC, Intel Xeon).", "r²SCAN+rVV10 single point of a slab in our DFT code, 2 runs (190 atoms): 270 to 276 s each on 60 vCPUs (AMD EPYC, Intel Xeon).", "r²SCAN+rVV10 single point of a slab in our DFT code, 3 runs (70 to 120 atoms): 62 to 558 s each on 16 vCPUs (Intel Xeon)."]}